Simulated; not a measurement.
{"formula": "Hf15SiO32", "space_group": "P1", "property": "band gap", "method": {"name": "HSE06, without phonons or spin–orbit coupling, but for the values that name the coupling", "program": "dft"}, "notes": ["Whether the gap is direct is left open, since the calculated cell is nearly 2 copies of a smaller one, whose bands it folds together.", "The change that spin–orbit coupling makes to the gap is from HSE06 made self-consistent with it."], "values": {"band_gap_eV": 6.06, "gap_type": null, "least_direct_gap_eV": null, "band_gap_with_spin_orbit_eV": 6.05}, "structure": {"cell": {"a": 6.956, "b": 7.61, "c": 10.207, "alpha": 87.2, "beta": 88.78, "gamma": 87.36}, "sites": [["Hf", "1a", 0, 0, 0], ["Hf", "1a", 0.0007, 0.0072, 0.513], ["Hf", "1a", 0.2418, 0.3102, 0.8055], ["Hf", "1a", 0.2432, 0.7667, 0.2504], ["Hf", "1a", 0.2448, 0.3096, 0.3071], ["Hf", "1a", 0.4885, 0.0546, 0.0388], ["Hf", "1a", 0.4917, 0.0534, 0.5418], ["Hf", "1a", 0.4909, 0.5608, 0.0075], ["Hf", "1a", 0.4955, 0.5685, 0.5143], ["Hf", "1a", 0.7413, 0.2654, 0.774], ["Hf", "1a", 0.7424, 0.2628, 0.2765], ["Hf", "1a", 0.7421, 0.7934, 0.7641], ["Hf", "1a", 0.7422, 0.8058, 0.2741], ["Hf", "1a", 0.9669, 0.5019, 0.0423], ["Hf", "1a", 0.9728, 0.5139, 0.5413], ["Si", "1a", 0.2439, 0.7758, 0.7554], ["O", "1a", 0.0158, 0.8441, 0.3612], ["O", "1a", 0.0183, 0.3112, 0.1845], ["O", "1a", 0.0246, 0.3107, 0.6784], ["O", "1a", 0.0479, 0.8159, 0.8495], ["O", "1a", 0.2164, 0.5026, 0.9322], ["O", "1a", 0.2155, 0.5283, 0.4219], ["O", "1a", 0.2164, 0.9823, 0.1335], ["O", "1a", 0.2327, 0.9478, 0.6485], ["O", "1a", 0.2649, 0.5872, 0.6749], ["O", "1a", 0.2636, 0.082, 0.4213], ["O", "1a", 0.2642, 0.0824, 0.9083], ["O", "1a", 0.293, 0.5358, 0.1679], ["O", "1a", 0.4368, 0.7605, 0.8508], ["O", "1a", 0.4577, 0.2373, 0.68], ["O", "1a", 0.4641, 0.2093, 0.1922], ["O", "1a", 0.4672, 0.767, 0.3688], ["O", "1a", 0.5246, 0.326, 0.4211], ["O", "1a", 0.5305, 0.3136, 0.922], ["O", "1a", 0.5326, 0.798, 0.1174], ["O", "1a", 0.5595, 0.8021, 0.6087], ["O", "1a", 0.6979, 0.4727, 0.1433], ["O", "1a", 0.7053, 0.4877, 0.6531], ["O", "1a", 0.7108, 0.0166, 0.3986], ["O", "1a", 0.7177, 0.9958, 0.8973], ["O", "1a", 0.7629, 0.5907, 0.9049], ["O", "1a", 0.7705, 0.5846, 0.4021], ["O", "1a", 0.7766, 0.0612, 0.6512], ["O", "1a", 0.7826, 0.0518, 0.1466], ["O", "1a", 0.9383, 0.7572, 0.6116], ["O", "1a", 0.9473, 0.2617, 0.9241], ["O", "1a", 0.9539, 0.2685, 0.4278], ["O", "1a", 0.9615, 0.7415, 0.1253]], "relaxed_in": "r²SCAN", "starting_structure": "a calculated one from the Open Quantum Materials Database"}, "ground_state": {"method": "r²SCAN", "program": "dft", "energy_above_hull_meV_per_atom": 63, "band_gap_eV": 4.89, "band_gap_with_spin_orbit_eV": 4.87, "magnetic_order": "none"}, "notes_on_the_results": {"on_the_method": {"known_error": "In our tests on 19 crystals other than halides to which it gave over 6 eV, HSE06 missed the measured gap, mostly an edge of absorption, by 0.65 eV on average, and was usually too narrow."}}, "run_times": {"this_property": ["HSE06 single point with band energies (48 atoms, 12 k-points, bands at 7 k-points): 2.5 min on 32 vCPUs (Intel Xeon).", "HSE06 single point with band energies (48 atoms, 8 k-points, bands at 2 k-points): 2.1 min on 16 vCPUs (Intel Xeon).", "HSE06+SOC single point with band energies (48 atoms, 8 k-points, bands at 2 k-points): 22 min on 32 vCPUs (Intel Xeon).", "Together these used 14 vCPU-hours."]}}